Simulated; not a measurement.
{"formula": "Ca2AgFeO3Se", "space_group": "P4/nmm", "property": "refractive index and optical absorption", "method": {"name": "r²SCAN by independent particles, moved to HSE06's gap, without excitons, local fields, phonons or spin–orbit coupling", "program": "dft", "known_error": "We have no test on magnets, and in our tests on 54 other crystals with direct gaps over 1.2 eV, it missed the refractive index measured below the gap by 3% on average."}, "notes": ["In a magnet one shift for all transitions is crude, and those within an ion's own shell, which colour many such crystals, are missing.", "The onsets share the error of HSE06's gap. In our tests on 44 magnetic insulators of 3d metals, HSE06 missed the measured gap, mostly an edge of absorption, by 0.7 eV on average, and was usually too wide.", "The remaining notes are on the crystal's structure and ground state.", "r²SCAN can choose the wrong magnetic order, or give one to a crystal that really has none."], "caution": "Some of these results are doubtful; see the notes after them.", "values": {"refractive_index_at_long_wavelengths": 2.43, "electronic_permittivity": 5.89, "refractive_index_at_589_nm": 2.65, "refractive_index_at_589_nm_by_polarisation": {"across c": 2.65, "along c": 2.66}, "birefringence_at_long_wavelengths": 0.057, "birefringence_at_589_nm": 0.008, "abbe_number": null, "onset_of_direct_absorption_at_1_per_μm_eV": 2.44, "onset_above_band_gap_eV": 0.17, "onset_of_direct_absorption_at_10_per_μm_eV": 2.82, "direct_absorption_at_589_nm_per_μm": 0, "efficiency_of_an_ideal_solar_cell_0.5_μm_thick_by_direct_absorption_percent": 13.3}, "structure": {"origin_choice": 2, "cell": {"a": 3.877, "c": 16.014}, "sites": [["Ag", "2a", 0.75, 0.25, 0], ["Ca", "2c", 0.25, 0.25, 0.2136], ["Ca", "2c", 0.25, 0.25, 0.4191], ["Fe", "2c", 0.25, 0.25, 0.6747], ["O", "2c", 0.25, 0.25, 0.5577], ["O", "4f", 0.75, 0.25, 0.3053], ["Se", "2c", 0.25, 0.25, 0.8755]], "relaxed_in": "r²SCAN", "starting_structure": "a calculated one from the Open Quantum Materials Database"}, "ground_state": {"method": "r²SCAN", "program": "dft", "energy_above_hull_meV_per_atom": 26, "magnetic_order": "antiferromagnetic"}, "notes_on_the_results": {"notes": ["Every transition is moved up by 0.72 eV, which makes the least direct gap 2.27 eV, as in HSE06. That is also its band gap.", "The transition across r²SCAN's least direct gap is forbidden or nearly so: its Kane energy 2|p|²/m is under 0.01 eV. The first transition at that point whose mean Kane energy is 1 eV or more lies 0.20 eV higher.", "Some polarisation reaches 1 per μm at 2.43 eV, and at 2.53 eV all of them do, a spread of 0.10 eV. By axis, it is first reached at 2.44 eV across c and 2.53 eV along c.", "Up to 9 eV, the mean ε₂, smoothed, has peaks of 3.8 at 3.3 eV, 6.4 at 5.1 eV, 5.6 at 6.7 eV and 5.7 at 7.9 eV.", "The mean index rises by 0.3120 from 656 to 486 nm, for an Abbe number of 5.3, which doesn't count, since the crystal absorbs at or near those wavelengths.", "Sunlight (AM1.5G) offers 9.4 mA/cm² above the band gap of 2.27 eV, of which a film 500 nm thick on a mirror, with no reflection at its front, absorbs 7.4. With only the radiative loss of a perfect absorber with that gap, a film's efficiency would be 13.3%.", "The order of its spins splits polarisations that the given structure makes alike, so the spread of the onsets is unsure, and the birefringence may owe something to that order.", "The remaining notes are on the crystal's structure and ground state.", "Without a U, the gap in r²SCAN of a compound with moments on an open d shell can be several times too narrow."]}, "run_times": {"this_property": ["HSE06 single point with band energies (32 atoms, 16 k-points, bands at 4 k-points, spin-polarised): 94 s on 32 vCPUs (AMD EPYC).", "r²SCAN single point with independent-particle optics, 2 runs (32 atoms, 100 k-points, spin-polarised): 49 s (1 k-point for the optics, 107 empty bands) and 42 min (161 empty bands) on 16 vCPUs (AMD EPYC).", "Together these used 12 vCPU-hours."]}}